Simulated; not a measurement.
{"formula": "CaZnSi", "space_group": "P6_3/mmc", "property": "barrier to an atom's migration", "of": {"atom": "Ca", "mechanism": "interstitial", "path": "the easiest that leads in all three directions"}, "method": {"name": "r²SCAN in a supercell, on paths from nudged elastic bands in the learned potential PET-MAD", "program": "The DFT code, with UPET 0.3.1 and ASE 3.30 for the paths", "known_error": ""}, "notes": ["The barrier is the least energy, above the lowest form of one isolated interstitial, at which the hops that were found join into one network in three directions. The energy to make the interstitial, its binding to other defects, and zero-point motion are left out.", "The supercell has 54 atoms and repeats every 11.0 Å, with the crystal's lattice held. The interstitial is neutral, since the crystal is a metal.", "The potential's own figures, the hops' lengths, the neighbours at the saddle and the size corrections come from structures that the learned potential PET-MAD relaxed and DFT didn't. The potential was trained on r²SCAN.", "Each energy has its own size correction, for the strain between the defect and its periodic copies, which the potential finds in a cell of 324 atoms.", "The search follows a limited number of forms and hops, and can miss a lower path.", "Fixed settings of the search for hops, unless a run says otherwise: BFGS relaxes the defect's forms to 0.015 eV/Å or for 150 steps, whichever comes first. Each hop is first relaxed halfway along, in up to 5 of the roomiest ways past the atoms in between. Only hops that may bear on a barrier, and a few more, get a band, by one of those ways. Another way gets one only if its middle lies below that band's top, so a lower way can be missed. A band starts with 5 to 9 images between its ends, and has springs of 1 eV/Å² and the improved tangent. FIRE moves it to 0.3 eV/Å or for 25 steps, and then, with its top image climbing and looser limits for the others, to 0.04 eV/Å or for 80 steps. A band that passes a resting place is split there. A top image that hasn't settled is then moved on its own, by BFGS. A hop is given up if its ends relax to other places, if over 0.12 eV/Å is left on its top image, or if an atom jumps over 2.2 Å between images. In a larger cell BFGS relaxes each form and saddle to 0.01 eV/Å or for 110 steps, with a saddle kept from moving along its unstable mode, or along its band if none is found. It counts as lost there if its fastest atom's distance to one of its 4 nearest neighbours changes by over 0.3 Å. Any band still running 120 minutes into the search is stopped, and so is any relaxation at 180 minutes.", "Fixed settings of the denser bands in PET-MAD: up to 12 hops that still have no saddle, and may decide the easiest path or the barrier that was asked for, get such bands from two starts, and keep the lower. Those have 7 to 35 images between their ends, whatever number the run has set, and springs of 5 eV/Å². FIRE moves them whole for up to 250 steps, and only then do their top images climb, by BFGS. They are given up 220 minutes into the search, and in this potential the search's other two limits on time are 180 minutes longer than usual.", "Fixed settings of DFT's correction of a hop: it takes up to 10 quasi-Newton steps, which start from the potential's force constants and move no atom over 0.2 Å. They end once the next is predicted to change the energy by under 0.02 eV, or 0.06 after the last that is allowed, and that change is added. A saddle whose first forces reach 0.15 eV/Å (rms) is also tested by a step off it, if any step is left."], "caution": "The crystal's structure or ground state is in some doubt; see the notes after the results.", "values": {"barrier_in_all_three_directions_eV": 2.25, "hops_calculated_in_DFT": [{"between": "two like interstitial sites", "length_Å": 2.81, "direction": "along c", "saddle_above_the_lowest_form_eV": 2.25}], "neighbours_of_the_moving_atom": {"at_the_limiting_saddle": "3 Si at 2.57 Å, 3 Zn at 2.61 Å and 2 Ca at 2.64 Å", "nearest_other_atom_there": "Ca at 4.66 Å", "nearest_Si_there_had_they_not_moved": "2.41 to 2.45 Å"}, "size_correction_in_the_barrier_eV": -0.12, "by_the_learned_potential_alone": {"barrier_in_all_three_directions_eV": 2.65, "energies_along_the_limiting_hop_without_size_correction_eV": [0.0, 0.45, 1.15, 2.11, 2.6, 2.77, 2.55, 1.9, 1.02, 0.44, 0.01], "limiting_hop_bows_by_Å": 2.4}}, "structure": {"cell": {"a": 4.195, "c": 8.285}, "sites": [["Ca", "2a", 0, 0, 0], ["Zn", "2c", "1/3", "2/3", 0.25], ["Si", "2d", "1/3", "2/3", 0.75]], "relaxed_in": "r²SCAN", "starting_structure": "a calculated one from the Materials Project"}, "ground_state": {"method": "r²SCAN", "program": "dft", "energy_above_hull_meV_per_atom": 0, "magnetic_order": "none"}, "notes_on_the_results": {"notes": ["As the potential relaxes it, without DFT, the interstitial is at (0.33, 0.67, 0.08), with 1 Zn at 2.67 Å, 4 Si at 2.83 Å and 3 Ca at 2.94 Å (1 atom of Zn has moved 1.3 Å).", "For the saddle, DFT's energy is that of a structure which the potential relaxed and DFT didn't, since DFT's forces on it were already small. The path also needs 1 other kind of hop, with a lower saddle, which this calculation left to the potential. As the potential relaxes it, the path of the 2.25 eV hop bows 2.4 Å, so there may be other ways between its ends, which weren't followed.", "On the potential's interstitial and saddle, r²SCAN found forces of 0.05 eV/Å (rms). Relaxing the interstitial in r²SCAN moved atoms by up to 0.04 Å. That took 1 step for the interstitial.", "Of 4 candidate hops, the potential has a finished band for each. With no correction for the cell's size, it has the limiting hop's top at 2.77 eV. The lowest hops that this calculation left to the potential are one in which 2 atoms move together, by 2.50 and 2.50 Å, with its top at 0.70 eV; one of 2.75 Å along ⟨2 −2 1⟩, at 0.90 eV; one in which 2 atoms move together, by 2.51 and 2.50 Å, at 0.93 eV.", "The easiest path, which crosses the crystal in the ab plane, takes 0.78 eV without a size correction, by a calculation that rests partly on structures which only the potential relaxed.", "In the supercell the potential has 0.70 eV for the saddle that limits its own easiest path, and on the same structures, with no atom moved, a second potential, PET-OMat, has 0.85 eV.", "The remaining notes are on the crystal's structure and ground state.", "Learned potentials relaxed some other structures of this formula and put them higher, and DFT didn't calculate them, so one may still be lower."]}, "run_times": {"this_property": ["The learned potential PET-MAD, relaxations and nudged elastic bands for an interstitial's hops, then single points of the smaller cell in PET-OMat (55 atoms, at least 4 paths, minima and saddles relaxed again with 325 atoms): 3.1 min on 16 vCPUs (AMD EPYC).", "The learned potential PET-MAD, finite-difference Hessian to precondition DFT's steps, 2 runs (55 atoms): 60 to 79 s each on 4 vCPUs (AMD EPYC).", "r²SCAN single point, 3 runs (55 atoms, 4×4×4 k-mesh): 43 s to 1.8 min each on 16 vCPUs (AMD EPYC), summing to 3.8 min.", "Together these used 2.0 vCPU-hours."]}}